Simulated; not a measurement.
{"formula": "Ga7AlSb8", "space_group": "F-43m", "property": "electric field gradients and quadrupole couplings", "method": {"name": "r²SCAN+rVV10", "program": "dft", "known_error": "In our tests on 74 crystals, 83 quadrupole couplings of various elements lay typically 10% from the measured ones, and within 25% four times in five, though small ones can be far off."}, "notes": ["The gradients are for atoms at rest. Vzz is the tensor's principal value of largest size. A coupling is the size of eQVzz/h, for the isotope's tabulated quadrupole moment Q (Stone, IAEA, INDC(NDS)-0833, 2021). A site's number counts its element's sites in the structure's order.", "Spin–orbit coupling is left out, which can move the gradients at and beside Sb. In our tests it moved some heavy elements' by next to nothing, and Bi's in Bi₂Se₃ by over half.", "The remaining notes are on the crystal's structure and ground state.", "Without spin–orbit coupling, a narrow gap in r²SCAN+rVV10 of a compound of Sb, Te, Hg or Tl can be too wide as well as too narrow.", "With spin–orbit coupling a gap in r²SCAN+rVV10 is usually too narrow, so it needn't be nearer the real one than the gap without."], "values": {"sites": {"Ga1": {"Vzz_1e21_V_per_m2": 0.0}, "Ga2": {"Vzz_1e21_V_per_m2": -0.05, "asymmetry": 0.62, "isotope": "69Ga", "quadrupole_coupling_size_MHz": 0.207, "highest_NQR_line_MHz": 0.11}, "Al": {"Vzz_1e21_V_per_m2": 0.0}, "Sb1": {"Vzz_1e21_V_per_m2": -6.35, "asymmetry": 0.0, "Vzz_axis": "along ⟨111⟩ (towards a neighbouring Al)", "isotope": "121Sb", "quadrupole_coupling_size_MHz": 83.4, "highest_NQR_line_MHz": 25.0}, "Sb2": {"Vzz_1e21_V_per_m2": -0.102, "asymmetry": 0.0, "Vzz_axis": "along ⟨111⟩ (towards a neighbouring Ga)", "isotope": "121Sb", "quadrupole_coupling_size_MHz": 1.34, "highest_NQR_line_MHz": 0.403}}}, "structure": {"cell": {"a": 12.222}, "sites": [["Ga", "4a", 0, 0, 0], ["Ga", "24g", 0.0002, 0.25, 0.25], ["Al", "4b", 0.5, 0.5, 0.5], ["Sb", "16e", 0.3746, 0.3746, 0.3746], ["Sb", "16e", 0.875, 0.875, 0.875]], "relaxed_in": "r²SCAN+rVV10", "starting_structure": "an ordered model of a disordered alloy, made by putting other elements into a structure from the Materials Project or the Crystallography Open Database and relaxing it with the learned potential PET-OMat"}, "ground_state": {"method": "r²SCAN+rVV10", "program": "dft", "energy_above_hull_meV_per_atom": 1, "magnetic_order": "none"}, "notes_on_the_results": {"notes": ["By Löwdin's projections, Sb1's p orbital along the axis of Vzz holds 1.18 electrons, and the two across it 1.12 each on average; Sb2's p orbital along the axis of Vzz holds 1.12 electrons, and the two across it 1.12 each on average. These counts move charge from anions to cations, so they compare only between sites with like neighbours, and to about 0.03 electron. In our tests an imbalance of under 0.2 electron followed the gradient poorly."]}, "run_times": {"this_property": ["r²SCAN+rVV10 single point with electric field gradients (16 atoms, 5×5×5 k-mesh): 22 s on 4 vCPUs (AMD EPYC).", "r²SCAN+rVV10 single point (16 atoms, 5×5×5 k-mesh): 31 s on 4 vCPUs (AMD EPYC).", "Together these used 3.5 vCPU-minutes."]}}